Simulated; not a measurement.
{"formula": "Cu11Ga3", "space_group": "Amm2", "property": "optical response and colour of a metal", "method": {"name": "r²SCAN", "program": "dft", "known_error": "In our tests on 21 metals, its reflectance near 633 nm missed the measured one by 4 percentage points in the median, but by 19 to 28 in copper, TiN and AuAl₂, and in an earlier test by 38 in VN."}, "notes": ["The spectrum is that of independent particles, without local fields or spin–orbit coupling. The free electrons' damping isn't calculated, but taken as 0.1 eV. The transitions between bands are smeared by 0.1 eV, and their lifetimes, which would smooth peaks and dips, are left out.", "A reflectance is a flat surface's at normal incidence, and the colour is that of its mirror reflection in daylight. They and ε are means over polarisations. The film is free-standing and has that mean ε, and the sunlight is AM1.5G. The sphere is far smaller than the wavelength, and a value for a range is a mean over photon energy. The dip is the lowest clear local minimum from 390 to 750 nm, and its place is only rough.", "r²SCAN puts the filled d bands of Cu too high, so any transitions from them begin too low, in a true metal by some tenths of an eV.", "The lowest plasmon is taken as the first energy at which ε₁ rises through zero with an ε₂ under 2, or under 5 if that zero is sharp. The strongest peak of energy loss can lie far higher. Over 8 eV ε₁ often grazes zero, so the plasmon can be many eV wide, and another zero could have counted. Its energy hasn't been tested against measurement."], "values": {"unscreened_plasma_energy_of_free_electrons_eV": 7.27, "least_unscreened_plasma_energy_over_polarisations_eV": 6.05, "polarisation_of_plasmon_and_onset": "along a", "lowest_plasmon_eV": 13.53, "interband_onset_eV": null, "reflectance_percent": {"450 nm": 48, "550 nm": 71, "633 nm": 85, "650 nm": 86}, "permittivity_at_633_nm": {"ε1": -16, "ε2": 6.2}, "dip_in_reflectance": {"wavelength_nm": 410, "reflectance_percent": 40}, "interband_ε2": {"0.5 eV": 92, "0.75 eV": 42, "1 eV": 21, "1.25 eV": 20, "1.5 eV": 13, "2 eV": 5.3, "3 eV": 7.5, "5 eV": 7.2}, "plasmonic_quality_−ε1/ε2_at_633_nm": 2.6, "colour_CIELAB": {"L*": 88, "a*": 2, "b*": 21, "C*": 21}, "sunlight_absorbed_by_an_opaque_piece_percent": 21, "daylight_through_a_10_nm_film_percent": 45, "width_of_hyperbolic_range_eV": 0.0, "absorption_of_a_small_sphere_in_water_um2_per_um3": {"400 to 700 nm": 28, "700 to 1350 nm": 1.6}, "mean_interband_ε2_from_800_to_2500_nm": 32}, "structure": {"cell": {"a": 4.19, "b": 18.027, "c": 4.456}, "sites": [["Cu", "2a", 0, 0, 0], ["Cu", "4d", 0, 0.0714, 0.4991], ["Cu", "4d", 0, 0.2141, 0.5061], ["Cu", "4e", 0.5, 0.0715, 0.1686], ["Cu", "4e", 0.5, 0.144, 0.6672], ["Cu", "4e", 0.5, 0.2144, 0.1703], ["Ga", "2b", 0.5, 0, 0.6647], ["Ga", "4d", 0, 0.1445, 0.005]], "relaxed_in": "r²SCAN", "starting_structure": "a calculated one, made by putting other elements into a structure from the Materials Project or the Crystallography Open Database and relaxing it with the learned potential PET-OMat"}, "ground_state": {"method": "r²SCAN", "program": "dft", "energy_above_hull_meV_per_atom": 0, "magnetic_order": "none"}, "notes_on_the_results": {"notes": ["The free electrons' plasma energy is 7.27 eV (8.4 along a, 6.0 along b and 7.1 along c). The plasmon is given for light polarised along a, where the crystal conducts best. With the transitions between bands, the lowest plasmon lies at 13.53 eV, where that polarisation's ε₁ rises through zero and ε₂, with the free electrons' part, is 1.3.", "Up to 8 eV, the mean ε₂ of the transitions between bands has a local peak of 10 at 3.5 eV. For light polarised along a, the ε₂ of the transitions between bands is already over 1 at 0.3 eV, the lowest energy that is looked at, so no onset is given. A clear window, in which it stays under 1 just above the plasmon, is looked for only where the plasmon lies under 5 eV.", "Between 0.5 and 5 eV, a small sphere of it in water absorbs with its most prominent peak at 2.72 eV, where its cross-section for each volume is 46 μm² per μm³ and ε is −3.3 + 5.7i for the polarisation that absorbs most. By 5 eV that cross-section has risen further, to 70. The sphere's plasmon needs ε₁ near −3.5 and a small ε₂.", "From 3.02 eV to 3.34 eV, ε₁ is negative for one polarisation and positive for another. But to count as hyperbolic it has to be larger in size than ε₂ in both, and no such range is 0.05 eV wide. Within that stretch it comes nearest at 3.12 eV, where ε is −1.5 + 9.4i along a, −0.20 + 7.7i along b and 0.26 + 8.5i along c."]}, "run_times": {"this_property": ["r²SCAN single point with independent-particle optics (14 atoms, 360 k-points, 180-point k-mesh for the optics, 183 bands, k·p interpolation between the k-points): 4.2 min on 4 vCPUs (AMD EPYC)."]}}